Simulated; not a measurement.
{"title": "A matched pair for the selective deposition of HfO₂: Hf(OtBu)₄, with no inhibitor, on Ru(0001) and on HfO₂", "precursor": "Hf(OtBu)₄ [tetrakis(tert-butoxo)hafnium]", "series": ["Selective deposition: Hf(OtBu)₄ [tetrakis(tert-butoxo)hafnium], with no inhibitor, on two surfaces. The first is each member in turn, and the second is amorphous HfO₂ with 6.7 OH per nm²", "Selective deposition: each precursor, with no inhibitor, on two surfaces. The first is bare Ru(0001), and the second is amorphous HfO₂ with 6.7 OH per nm²"], "method": "Plane-wave PAW DFT, on periodic slabs. Learned potentials quenched any glass and proposed the poses and paths, and r²SCAN+rVV10 refined the lowest, so it gives the structures, bond lengths and charges. The other functionals' energies are single points on those structures, with hybrids only where the slab has a gap. A lower pose or path may exist, and only a few sorts of first reaction were searched.", "known_errors": "Such calculations failed our test of whether they predict a measured selectivity. A kinetic rule, which we fixed beforehand, turned their energies into a call of growth on one surface, on the other, or with no selectivity. It was right for 22 of 50 published cases (44%), where always saying “no selectivity” is right for 25. Of the 25 selective cases it got 6 and had 3 backwards, and it called 9 of the other 25 selective. Where all the functionals agreed it was right for 19 of 38. On 24 further cases it got 11, as does that same guess. This tests the slabs, the energies and that rule together, and says nothing of any one energy's accuracy. The simpler comparisons of rates that are given here weren't tested themselves, and neither they nor the methods' agreement should be read as a forecast of whether or where a film grows. Each surface is one small, ideal patch, which is taken to stay as it is. A rate is that of the most reactive site that was found, however scarce, so a face with few such sites can seem as reactive as one with many. Steps, grain boundaries, dirt, later reactions, the precursor's decomposition in the gas and the growth of nuclei are left out, so a ratio of first steps' rates isn't a film's selectivity. This method's transition states missed our check against measurements: r²SCAN+rVV10 put 18 of 19, mostly of small molecules on silicon and metals, lower against the gas than experiments do, and was off by 0.38 eV on average (76% of their mean size, or 3.7 decades in a rate at 250 °C), and rev-vdW-DF2 by 0.30 eV (59%). A second check judged r²SCAN+rVV10's mean errors by pass marks that we fixed beforehand. Its measurements are mostly of small molecules, and its desorptions mostly of weakly bound ones, near 200 K. The 55 free-energy barriers to desorption from metals were 22% off, mostly too high, which passes, but is no better than guessing one value for all (rev-vdW-DF2 was 30% off, mostly too low, and misses). Without Au and Ag r²SCAN+rVV10's error is 32%, which would miss. The 31 on bare oxides and graphite were 18% off, which passes (rev-vdW-DF2 was 29% off, and misses). The 20 prefactors of desorption were 1.5 decades off, mostly too high, which only just passes, but is no better than guessing one value for all. The 16 free-energy barriers to a first reaction on metals were 26% off, mostly too low, which misses (rev-vdW-DF2 was 26% off, mostly too low, and misses). The 14 free-energy barriers to a layer's decomposition on metals were 51% off, mostly too high, which misses, and is no better than guessing one value for all (rev-vdW-DF2 was 50% off, and misses). The worst was four times too high, in a perfect layer that left its fragments no free site, and 3 more layers gave no value. The 10 chances that a precursor reacts at a collision were 4.2 decades off, too high in 8, which misses, and is no better than guessing one value for all (rev-vdW-DF2 was 4.0 decades off, too high in 8, and misses). About half of those references are our estimates from the dose that saturates a face, whereas the calculation is for its best site. The 12 chances that H₂ or CH₄ reacts at a collision with a metal were 1.6 decades off, too high in 12, which passes (rev-vdW-DF2 was 1.0 decades off, too high in 10, and passes). The 43 full layers' densities were 27% off, which misses. On metals the outcome was right for 42 of 43 molecules that react on heating, and 18 of 27 that leave whole, which misses. Another 5 of its slowest cases hadn't ended. No rate was checked for a precursor of Mo, Ru or Hf, on a native oxide, or for any precursor on a layer.", "definitions": "Energies are electronic ones, in eV, with no zero-point term. A binding energy, a top and a reaction energy count from the surface and the molecule apart, and are negative where they lie lower. A reaction's top is its highest saddle, or what stands in for one, and its products may lie higher still. Its barrier is that top above the whole molecule's bound state, as it's given. No barrier was searched between that state and the gas or a path's start, so the desorption barrier is taken as the binding's size. A reaction's values are those of the site where its path was followed, and its product may lie lower at another. A table of the fastest reaction's rates takes each method's own fastest at each temperature. A star marks what is bound to the surface, and ·H a molecule or ligand that has taken up a hydrogen.", "rates": {"about": "Rates are by transition-state theory, from each named method's energies on r²SCAN+rVV10's structures, with a value for each temperature. The spread is the range of the methods' logarithms. rev-vdW-DF2 and optB88-vdW are close kin, so their agreement shows little. Gases are ideal, with their translation, rigid rotation, symmetry number and spin. Calculated vibrations are r²SCAN+rVV10's harmonic ones, of the whole molecule and of the surface's light atoms that it engages. A small imaginary one counts as real, and any under 50 cm⁻¹ is raised to that. Estimated vibrations come from a rule of ours, which turns a gas's rigid motions into soft vibrations and is fitted to calculated ones, so their prefactors are only typical ones. On 919 calculated states, most of them outside that fit, it misses the free energy's thermal part by 12% on average (about 13-fold in a rate at 280 °C), and by far more with bulky ligands, so it's shifted to match a like calculated state where there is one. Every site is taken to cover 0.2 nm², to match the calculated one, to ignore its neighbours and to trap each molecule that strikes it while it's empty. Desorption follows from that by detailed balance. “At once” marks a constant over kT/h, about 10¹³ s⁻¹, where this theory fails and no spread is given. A reaction's rate is how fast an unreacted site is converted for good, if that were its only reaction. A product can fall back until its by-product leaves, or until a further step uses it up, which is assumed to take a second. Only the time that a site spends unreacted is counted, so a rate can exceed that step's. An H atom that splits off an arriving molecule on a metal is assumed not to return. The rate includes the wait for a molecule, so it can't exceed the collisions, and methods that all reach that limit may still differ on the barrier. Tunnelling, other conformers and a weakly bound molecule's free gliding are left out, so the spread isn't the whole error. These are single steps on an ideal face, and not rates of growth.", "celsius": [150, 250, 350], "pressures_Pa": {"precursor": 10}}, "surfaces": {"Ru(0001)": {"is": "bare Ru(0001)", "work_function_eV": {"r²SCAN+rVV10": 5.14}}, "HfO₂": {"is": "amorphous HfO₂ with 6.7 OH per nm²", "note": "This is one patch of 1.2 nm² of one glass, whose sites differ from each other and from other patches'.", "slab's_band_edges_from_the_vacuum_eV": {"r²SCAN+rVV10": {"highest_filled": -5.68, "lowest_empty": -1.39}, "HSE06-D3(BJ)": {"highest_filled": -6.37, "lowest_empty": -1.07}}}}, "precursor_on_the_clean_surfaces": {"Ru(0001)": {"cell": "1.57 nm², 100 atoms before the gas, 3×3 k-points and 540 eV", "whole_molecule": {"held_by": "4 bonds between its Hf and the face's Ru and 2 bonds between its O and the face's Ru", "shortest_distances_Å": {"its Hf to the face's Ru": 2.95, "its O to the face's Ru": 2.15}, "its_most_stretched_bond": "Hf–O, by 13%", "bader_charge_of_the_bound_molecule_e": -0.07, "binding_energy_eV": {"r²SCAN+rVV10": -2.9, "rev-vdW-DF2": -2.1, "optB88-vdW": -2.38, "spread": "0.80 eV (28%)"}, "vibrations": "calculated", "desorption": {"log10_prefactor_per_second_at_250_C": 22.7, "log10_rate_constant_per_second": {"r²SCAN+rVV10": [-12.5, -5.8, -1.2], "rev-vdW-DF2": [-3.0, 2.0, 5.3], "optB88-vdW": [-6.2, -0.7, 3.0], "spread": [9.5, 7.8, 6.5]}}}, "fastest_reaction_by_r²SCAN+rVV10_at_250_C": {"equation": "Hf(OtBu)₄ → C₁₆H₃₅HfO₄* + H*, by C–H scission", "sort": "scission of one of its C–H bonds", "lengths_at_its_top_Å": {"C–H, parting": 1.55}, "bader_charge_of_the_gas's_atoms_at_its_end_e": -0.62, "barrier_eV": {"r²SCAN+rVV10": 0.58, "rev-vdW-DF2": 0.55, "optB88-vdW": 0.66, "spread": "0.11 eV (19%)"}, "top_eV": {"r²SCAN+rVV10": -2.32, "rev-vdW-DF2": -1.55, "optB88-vdW": -1.72, "spread": "0.77 eV (33%)"}, "reaction_energy_eV": {"r²SCAN+rVV10": -3.14, "rev-vdW-DF2": -2.28, "optB88-vdW": -2.42, "spread": "0.86 eV (27%)"}, "vibrations": "calculated and estimated", "log10_prefactor_per_second_at_250_C": 13.2}, "log10_rate_of_the_fastest_reaction_per_site_per_second": {"r²SCAN+rVV10": [4.1, 4.0, 4.0], "rev-vdW-DF2": [4.1, 4.0, 4.0], "optB88-vdW": [4.1, 4.0, 4.0], "spread": [0.0, 0.0, 0.0]}, "other_reactions": [{"equation": "Hf(OtBu)₄ → Hf(OtBu)₃* + OtBu*", "doubts": ["Some of these results are doubtful; see the notes after them."], "r²SCAN+rVV10": {"top_eV": -2.44, "reaction_energy_eV": -3.35}, "notes_on_the_results": {"doubts": ["Another proposed path, which might be lower, came to nothing in DFT.", "Its saddle is very loose, or another motion's.", "On its path the molecule comes near its periodic image, so the values include that contact.", "Its reaction energy is that of a lower form of the product, to which no way was calculated."]}}]}, "HfO₂": {"cell": "2.39 nm², 210 atoms before the gas, 1×1 k-points and 540 eV", "whole_molecule": {"held_by": "2 bonds between its Hf and the face's O, 1 bond between its O and the face's Hf and 3 hydrogen bonds between its O and the face's H", "shortest_distances_Å": {"its Hf to the face's O": 2.16, "its O to the face's Hf": 2.27, "its O to the face's H": 1.61}, "its_most_stretched_bond": "Hf–O, by 17%", "bader_charge_of_the_bound_molecule_e": 0.02, "binding_energy_eV": {"r²SCAN+rVV10": -2.5, "rev-vdW-DF2": -1.85, "optB88-vdW": -2.44, "HSE06-D3(BJ)": -2.52, "ωB97M-V": -2.71, "spread": "0.86 eV (34%)"}, "vibrations": "calculated", "desorption": {"log10_prefactor_per_second_at_250_C": 25.4, "log10_rate_constant_per_second": {"r²SCAN+rVV10": [-3.1, 2.4, 6.1], "rev-vdW-DF2": [4.8, 8.7, 11.4], "optB88-vdW": [-2.4, 3.0, 6.5], "HSE06-D3(BJ)": [-3.2, 2.3, 6.0], "ωB97M-V": [-5.5, 0.4, 4.4], "spread": [10.3, 8.3, 7.0]}}}, "fastest_reaction_by_r²SCAN+rVV10_at_250_C": {"equation": "O–H* + Hf(OtBu)₄ → O–Hf(OtBu)₃* + tBuOH", "sort": "exchange of its OtBu with the face's O–H", "lengths_at_its_top_Å": {"O–H, parting": 1.21, "H–O, forming": 1.22, "Hf–O, forming": 2.18}, "barrier_eV": {"r²SCAN+rVV10": 0.43, "rev-vdW-DF2": 0.34, "optB88-vdW": 0.39, "HSE06-D3(BJ)": 0.38, "ωB97M-V": 0.58, "spread": "0.24 eV (56%)"}, "top_eV": {"r²SCAN+rVV10": -2.08, "rev-vdW-DF2": -1.5, "optB88-vdW": -2.05, "HSE06-D3(BJ)": -2.13, "ωB97M-V": -2.12, "spread": "0.63 eV (30%)"}, "reaction_energy_with_the_by_product_in_the_gas_eV": {"r²SCAN+rVV10": -1.41, "rev-vdW-DF2": -1.07, "optB88-vdW": -1.36, "HSE06-D3(BJ)": -1.52, "ωB97M-V": -1.38, "spread": "0.45 eV (32%)"}, "desorption_barrier_of_the_by_product_eV": {"r²SCAN+rVV10": 0.82, "rev-vdW-DF2": 0.6, "optB88-vdW": 0.87, "HSE06-D3(BJ)": 0.81, "ωB97M-V": 0.93, "spread": "0.33 eV (40%)"}, "vibrations": "calculated", "log10_prefactor_per_second_at_250_C": 13.3, "notes_on_the_results": {"doubts": ["A neighbouring proton served, and at the path's end its group hasn't got the reacting group's own in return."]}}, "log10_rate_of_the_fastest_reaction_per_site_per_second": {"r²SCAN+rVV10": [4.1, 4.0, 4.0], "rev-vdW-DF2": [4.1, 4.0, 3.7], "optB88-vdW": [4.1, 4.0, 4.0], "HSE06-D3(BJ)": [4.1, 4.0, 4.0], "ωB97M-V": [4.1, 4.0, 4.0], "spread": [0.0, 0.0, 0.3]}, "other_reactions": [{"equation": "Hf(OtBu)₄ → Hf(OtBu)₃* + OtBu*", "doubts": ["Its top is the highest structure on the lowest way through all that DFT's search calculated, and may be no true saddle.", "Some of these results are doubtful; see the notes after them."], "r²SCAN+rVV10": {"top_eV": -1.57, "reaction_energy_eV": -1.97}, "notes_on_the_results": {"doubts": ["At 250 °C its product mostly falls back.", "Its reaction energy is that of a lower form of the product, to which no way was calculated."]}}]}}, "comparison": {"about": "These are calculated steps on ideal slabs, and no forecast of whether or where a film grows, even where the methods agree. A rule that we built on such steps called 22 of 50 published cases of selective deposition rightly (44%), where always saying “no selectivity” gets 25. What follows comes from the same states as the rates above. The precursor's uptake is how often an empty site gains it for at least a second. Where the bound molecule stays that long, every collision is assumed to count, less any that a calculated saddle before that state turns back. Otherwise it's the collisions times the chance of its likeliest reaction that leaves its central atom there. It has a range where a product can fall back or carry that atom off, or where the whole molecule, if it ignored its neighbours, would fill most sites but leaves within a second, as the further step that uses that state up takes a second or no time. Where r²SCAN+rVV10 has a by-product leave within that second, its calculated exit is the further step, and gives no range.", "log10_of_the_precursor's_uptake_on_Ru(0001)_over_that_on_HfO₂": {"r²SCAN+rVV10": [0.0, 0.0, 0.0], "rev-vdW-DF2": [0.0, 0.0, 0.3], "optB88-vdW": [0.0, 0.0, 0.0], "spread": [0.0, 0.0, 0.3]}, "at_250_C": "By r²SCAN+rVV10, on Ru(0001) the precursor binds by 2.9 eV and stays, and is assumed to be taken up at every collision, which is an upper limit, as any barrier on its way in is left out. On HfO₂ the precursor is taken up by reacting (O–H* + Hf(OtBu)₄ → O–Hf(OtBu)₃* + tBuOH), at about 10^4 s⁻¹. Its calculated uptake is within tenfold on the two by all 3 methods. It's over 1 s⁻¹ on both by all 3 methods."}, "run_times": {"about": "Measured hours of all the calculations that this pair draws on, most of which other records share. A card is a GPU.", "programs": ["dft", "dft", "PET-MAD-S 1.6.0", "dft-python", "simple-dftd3 1.7"], "r²SCAN+rVV10": {"core_hours": 2937.87}, "rev-vdW-DF2": {"core_hours": 78.52}, "optB88-vdW": {"core_hours": 85.12}, "HSE06-D3(BJ)": {"core_hours": 0.1, "card_hours": 0.17}, "ωB97M-V": {"core_hours": 0.22, "card_hours": 0.57}, "searches, and other runs": {"core_hours": 429.14, "card_hours": 0.13}}}